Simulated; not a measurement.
{"series": "Responses to fields and strains: GaN with 4 X on cation sites and 4 Zr on cation sites, in a cell of 48 formula units, stress-free", "what_changes": "the element X", "about": "These values are gathered from the members' own records, and the series may have further members that aren't given here. A pair of members is compared in the methods that have both. The methods disagree on it if two put it in opposite orders, each by more than any stated margin, and it's otherwise too close to tell if one is within that margin. Signs are counted likewise. A percentage is null where the mean size is within the margin. Agreement between methods doesn't show that they're right.", "quantities": [{"quantity": "the wurtzite phase's static permittivity along c", "methods_and_checks": ["DFT, for one domain at 0 K, from structures that the learned potential PET-MAD proposed. Each functional has its own relaxations. Against measurements, the static permittivity of stress-free cells in r²SCAN+rVV10 had errors of +0 to +1% (2 values) in GaN."], "members": [{"member": "Mg", "r²SCAN+rVV10": 12.31, "r²SCAN": 12.4, "PBEsol": 13.15, "LDA": 12.68, "HSE06": 12.12}, {"member": "Ca", "r²SCAN+rVV10": 12.61, "r²SCAN": 12.73, "PBEsol": 13.44, "LDA": 12.94, "HSE06": 12.33}, {"member": "Zn", "r²SCAN+rVV10": 12.95, "r²SCAN": 13.07, "PBEsol": 13.79, "LDA": 13.29, "HSE06": 12.85}, {"member": "Be", "r²SCAN+rVV10": 12.49, "r²SCAN": 12.58, "PBEsol": 13.14, "LDA": 12.7, "HSE06": 12.3}, {"member": "Sr", "r²SCAN+rVV10": 12.87, "r²SCAN": 13.01, "PBEsol": 13.75, "LDA": 13.23, "HSE06": 12.57}], "agreement": {"margin": 0.05, "all methods": {"on_each_member's_sign": {"agree": 5, "disagree": 0}, "on_each_pair's_order": {"agree": 7, "disagree": 0, "too_close_to_tell": 3}}, "r²SCAN against r²SCAN+rVV10": {"on_each_member's_sign": {"agree": 5, "disagree": 0}, "on_each_pair's_order": {"agree": 10, "disagree": 0}, "mean_difference": 0.112, "mean_absolute_difference_as_percent_of_the_mean_size": 0.9, "mean_absolute_difference_in_changes_between_members_as_percent_of_their_mean_size": 7.8}, "PBEsol against r²SCAN+rVV10": {"on_each_member's_sign": {"agree": 5, "disagree": 0}, "on_each_pair's_order": {"agree": 8, "disagree": 0, "too_close_to_tell": 2}, "mean_difference": 0.808, "mean_absolute_difference_as_percent_of_the_mean_size": 6.4, "mean_absolute_difference_in_changes_between_members_as_percent_of_their_mean_size": 28.3}, "LDA against r²SCAN+rVV10": {"on_each_member's_sign": {"agree": 5, "disagree": 0}, "on_each_pair's_order": {"agree": 9, "disagree": 0, "too_close_to_tell": 1}, "mean_difference": 0.322, "mean_absolute_difference_as_percent_of_the_mean_size": 2.5, "mean_absolute_difference_in_changes_between_members_as_percent_of_their_mean_size": 21.1}, "HSE06 against r²SCAN+rVV10": {"on_each_member's_sign": {"agree": 5, "disagree": 0}, "on_each_pair's_order": {"agree": 9, "disagree": 0, "too_close_to_tell": 1}, "mean_difference": -0.212, "mean_absolute_difference_as_percent_of_the_mean_size": 1.7, "mean_absolute_difference_in_changes_between_members_as_percent_of_their_mean_size": 29.5}}}, {"quantity": "the wurtzite phase's e33, in C/m²", "methods_and_checks": ["DFT, for one domain at 0 K, from structures that the learned potential PET-MAD proposed. Each functional has its own relaxations. This quantity wasn't checked against measurements in GaN."], "members": [{"member": "Mg", "r²SCAN+rVV10": 1.25, "r²SCAN": 1.18, "PBEsol": 1.24, "LDA": 1.31, "HSE06": 1.23}, {"member": "Ca", "r²SCAN+rVV10": 1.14, "r²SCAN": 1.07, "PBEsol": 1.12, "LDA": 1.2, "HSE06": 1.1}, {"member": "Zn", "r²SCAN+rVV10": 1.2, "r²SCAN": 1.12, "PBEsol": 1.19, "LDA": 1.27, "HSE06": 1.18}, {"member": "Be", "r²SCAN+rVV10": 1.05, "r²SCAN": 0.97, "PBEsol": 1.01, "LDA": 1.11, "HSE06": 1.03}, {"member": "Sr", "r²SCAN+rVV10": 0.92, "r²SCAN": 0.86, "PBEsol": 0.92, "LDA": 0.98, "HSE06": 0.9}], "agreement": {"margin": 0.015, "all methods": {"on_each_member's_sign": {"agree": 5, "disagree": 0}, "on_each_pair's_order": {"agree": 10, "disagree": 0}}, "r²SCAN against r²SCAN+rVV10": {"on_each_member's_sign": {"agree": 5, "disagree": 0}, "on_each_pair's_order": {"agree": 10, "disagree": 0}, "mean_difference": -0.072, "mean_absolute_difference_as_percent_of_the_mean_size": 6.5, "mean_absolute_difference_in_changes_between_members_as_percent_of_their_mean_size": 6.2}, "PBEsol against r²SCAN+rVV10": {"on_each_member's_sign": {"agree": 5, "disagree": 0}, "on_each_pair's_order": {"agree": 10, "disagree": 0}, "mean_difference": -0.016, "mean_absolute_difference_as_percent_of_the_mean_size": 1.4, "mean_absolute_difference_in_changes_between_members_as_percent_of_their_mean_size": 11.1}, "LDA against r²SCAN+rVV10": {"on_each_member's_sign": {"agree": 5, "disagree": 0}, "on_each_pair's_order": {"agree": 10, "disagree": 0}, "mean_difference": 0.062, "mean_absolute_difference_as_percent_of_the_mean_size": 5.6, "mean_absolute_difference_in_changes_between_members_as_percent_of_their_mean_size": 2.5}, "HSE06 against r²SCAN+rVV10": {"on_each_member's_sign": {"agree": 5, "disagree": 0}, "on_each_pair's_order": {"agree": 10, "disagree": 0}, "mean_difference": -0.024, "mean_absolute_difference_as_percent_of_the_mean_size": 2.2, "mean_absolute_difference_in_changes_between_members_as_percent_of_their_mean_size": 4.9}}}, {"quantity": "the wurtzite phase's d33 with its plane clamped, in pm/V", "methods_and_checks": ["DFT, for one domain at 0 K, from structures that the learned potential PET-MAD proposed. Each functional has its own relaxations. This quantity wasn't checked against measurements in GaN."], "members": [{"member": "Mg", "r²SCAN+rVV10": 3.89, "r²SCAN": 3.7, "PBEsol": 4.09, "LDA": 4.06, "HSE06": 3.84}, {"member": "Ca", "r²SCAN+rVV10": 3.84, "r²SCAN": 3.64, "PBEsol": 4.02, "LDA": 4.03, "HSE06": 3.72}, {"member": "Zn", "r²SCAN+rVV10": 3.59, "r²SCAN": 3.4, "PBEsol": 3.77, "LDA": 3.76, "HSE06": 3.57}, {"member": "Be", "r²SCAN+rVV10": 3.05, "r²SCAN": 2.83, "PBEsol": 3.09, "LDA": 3.17, "HSE06": 3.0}, {"member": "Sr", "r²SCAN+rVV10": 3.13, "r²SCAN": 2.94, "PBEsol": 3.3, "LDA": 3.32, "HSE06": 3.06}], "agreement": {"margin": 0.05, "all methods": {"on_each_member's_sign": {"agree": 5, "disagree": 0}, "on_each_pair's_order": {"agree": 9, "disagree": 0, "too_close_to_tell": 1}}, "r²SCAN against r²SCAN+rVV10": {"on_each_member's_sign": {"agree": 5, "disagree": 0}, "on_each_pair's_order": {"agree": 9, "disagree": 0, "too_close_to_tell": 1}, "mean_difference": -0.198, "mean_absolute_difference_as_percent_of_the_mean_size": 5.7, "mean_absolute_difference_in_changes_between_members_as_percent_of_their_mean_size": 2.9}, "PBEsol against r²SCAN+rVV10": {"on_each_member's_sign": {"agree": 5, "disagree": 0}, "on_each_pair's_order": {"agree": 9, "disagree": 0, "too_close_to_tell": 1}, "mean_difference": 0.154, "mean_absolute_difference_as_percent_of_the_mean_size": 4.4, "mean_absolute_difference_in_changes_between_members_as_percent_of_their_mean_size": 13.8}, "LDA against r²SCAN+rVV10": {"on_each_member's_sign": {"agree": 5, "disagree": 0}, "on_each_pair's_order": {"agree": 9, "disagree": 0, "too_close_to_tell": 1}, "mean_difference": 0.168, "mean_absolute_difference_as_percent_of_the_mean_size": 4.8, "mean_absolute_difference_in_changes_between_members_as_percent_of_their_mean_size": 6.7}, "HSE06 against r²SCAN+rVV10": {"on_each_member's_sign": {"agree": 5, "disagree": 0}, "on_each_pair's_order": {"agree": 9, "disagree": 0, "too_close_to_tell": 1}, "mean_difference": -0.062, "mean_absolute_difference_as_percent_of_the_mean_size": 1.8, "mean_absolute_difference_in_changes_between_members_as_percent_of_their_mean_size": 9.2}}}, {"quantity": "the wurtzite phase's thickness coupling kt², in %", "methods_and_checks": ["DFT, for one domain at 0 K, from structures that the learned potential PET-MAD proposed. Each functional has its own relaxations. This quantity wasn't checked against measurements in GaN."], "members": [{"member": "Mg", "r²SCAN+rVV10": 4.3, "r²SCAN": 3.8, "PBEsol": 4.2, "LDA": 4.5, "HSE06": 4.2}, {"member": "Ca", "r²SCAN+rVV10": 3.8, "r²SCAN": 3.3, "PBEsol": 3.7, "LDA": 4.1, "HSE06": 3.6}, {"member": "Zn", "r²SCAN+rVV10": 3.6, "r²SCAN": 3.2, "PBEsol": 3.5, "LDA": 3.9, "HSE06": 3.6}, {"member": "Be", "r²SCAN+rVV10": 2.8, "r²SCAN": 2.4, "PBEsol": 2.6, "LDA": 3.0, "HSE06": 2.7}, {"member": "Sr", "r²SCAN+rVV10": 2.5, "r²SCAN": 2.1, "PBEsol": 2.4, "LDA": 2.7, "HSE06": 2.4}], "agreement": {"margin": 0.15, "all methods": {"on_each_member's_sign": {"agree": 5, "disagree": 0}, "on_each_pair's_order": {"agree": 9, "disagree": 0, "too_close_to_tell": 1}}, "r²SCAN against r²SCAN+rVV10": {"on_each_member's_sign": {"agree": 5, "disagree": 0}, "on_each_pair's_order": {"agree": 9, "disagree": 0, "too_close_to_tell": 1}, "mean_difference": -0.44, "mean_absolute_difference_as_percent_of_the_mean_size": 12.9, "mean_absolute_difference_in_changes_between_members_as_percent_of_their_mean_size": 6.5}, "PBEsol against r²SCAN+rVV10": {"on_each_member's_sign": {"agree": 5, "disagree": 0}, "on_each_pair's_order": {"agree": 10, "disagree": 0}, "mean_difference": -0.12, "mean_absolute_difference_as_percent_of_the_mean_size": 3.5, "mean_absolute_difference_in_changes_between_members_as_percent_of_their_mean_size": 4.3}, "LDA against r²SCAN+rVV10": {"on_each_member's_sign": {"agree": 5, "disagree": 0}, "on_each_pair's_order": {"agree": 10, "disagree": 0}, "mean_difference": 0.24, "mean_absolute_difference_as_percent_of_the_mean_size": 7.1, "mean_absolute_difference_in_changes_between_members_as_percent_of_their_mean_size": 6.5}, "HSE06 against r²SCAN+rVV10": {"on_each_member's_sign": {"agree": 5, "disagree": 0}, "on_each_pair's_order": {"agree": 9, "disagree": 0, "too_close_to_tell": 1}, "mean_difference": -0.1, "mean_absolute_difference_as_percent_of_the_mean_size": 2.9, "mean_absolute_difference_in_changes_between_members_as_percent_of_their_mean_size": 8.7}}}, {"quantity": "the wurtzite phase's C33, in GPa", "methods_and_checks": ["DFT, for one domain at 0 K, from structures that the learned potential PET-MAD proposed. Each functional has its own relaxations. Against measurements, the stiffness of stress-free cells in r²SCAN+rVV10 had errors of −2 to +5% (5 values) in GaN."], "members": [{"member": "Mg", "r²SCAN+rVV10": 322.0, "r²SCAN": 319.0, "PBEsol": 303.0, "LDA": 324.0, "HSE06": 320.0}, {"member": "Ca", "r²SCAN+rVV10": 296.0, "r²SCAN": 294.0, "PBEsol": 280.0, "LDA": 297.0, "HSE06": 297.0}, {"member": "Zn", "r²SCAN+rVV10": 335.0, "r²SCAN": 331.0, "PBEsol": 316.0, "LDA": 338.0, "HSE06": 331.0}, {"member": "Be", "r²SCAN+rVV10": 345.0, "r²SCAN": 342.0, "PBEsol": 328.0, "LDA": 349.0, "HSE06": 343.0}, {"member": "Sr", "r²SCAN+rVV10": 294.0, "r²SCAN": 291.0, "PBEsol": 277.0, "LDA": 296.0, "HSE06": 294.0}], "agreement": {"margin": 1.5, "all methods": {"on_each_member's_sign": {"agree": 5, "disagree": 0}, "on_each_pair's_order": {"agree": 9, "disagree": 0, "too_close_to_tell": 1}}, "r²SCAN against r²SCAN+rVV10": {"on_each_member's_sign": {"agree": 5, "disagree": 0}, "on_each_pair's_order": {"agree": 10, "disagree": 0}, "mean_difference": -3.0, "mean_absolute_difference_as_percent_of_the_mean_size": 0.9, "mean_absolute_difference_in_changes_between_members_as_percent_of_their_mean_size": 2.8}, "PBEsol against r²SCAN+rVV10": {"on_each_member's_sign": {"agree": 5, "disagree": 0}, "on_each_pair's_order": {"agree": 10, "disagree": 0}, "mean_difference": -17.6, "mean_absolute_difference_as_percent_of_the_mean_size": 5.5, "mean_absolute_difference_in_changes_between_members_as_percent_of_their_mean_size": 5.7}, "LDA against r²SCAN+rVV10": {"on_each_member's_sign": {"agree": 5, "disagree": 0}, "on_each_pair's_order": {"agree": 9, "disagree": 0, "too_close_to_tell": 1}, "mean_difference": 2.4, "mean_absolute_difference_as_percent_of_the_mean_size": 0.8, "mean_absolute_difference_in_changes_between_members_as_percent_of_their_mean_size": 5.0}, "HSE06 against r²SCAN+rVV10": {"on_each_member's_sign": {"agree": 5, "disagree": 0}, "on_each_pair's_order": {"agree": 10, "disagree": 0}, "mean_difference": -1.4, "mean_absolute_difference_as_percent_of_the_mean_size": 0.6, "mean_absolute_difference_in_changes_between_members_as_percent_of_their_mean_size": 8.5}}}]}